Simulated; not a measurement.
{"formula": "La7Sn3", "space_group": "C2/m", "property": "Mössbauer parameters", "of": {"nucleus": "119Sn"}, "method": {"name": "r²SCAN", "program": "dft", "known_error": "In our tests its isomer shifts missed 27 measured ones by 0.12 mm/s on average, and its splittings were typically a quarter off, and too large for tin(II)."}, "notes": ["The parameters are for atoms at rest. Velocities are for the γ ray of 23.87 keV. The splitting has the sign of eQVzz, for the excited level's tabulated quadrupole moment Q of −132 mb (Stone, IAEA, INDC(NDS)-0833, 2021). A site's number counts its element's sites in the structure's order.", "The isomer shift is against CaSnO₃ or SnO₂, from the density at the nucleus by a straight line that is fitted to the measured shifts of 27 sites. How well it ranks similar crystals hasn't been tested.", "Spin–orbit coupling is left out, which can move the gradients at and beside Sn. In our tests it moved some heavy elements' by next to nothing, and Bi's in Bi₂Se₃ by over half."], "values": {"sites": {"Sn1": {"isomer_shift_mm_per_s": 1.82, "quadrupole_splitting_mm_per_s": -0.56, "Vzz_1e21_V_per_m2": 6.66, "asymmetry": 0.37, "Vzz_axis": "at 83° to its shortest bond (to La)"}, "Sn2": {"isomer_shift_mm_per_s": 1.85, "quadrupole_splitting_mm_per_s": 0.28, "Vzz_1e21_V_per_m2": -3.1, "asymmetry": 0.78, "Vzz_axis": "along b"}}, "mean_isomer_shift_mm_per_s": 1.84}, "structure": {"cell": {"a": 18.793, "b": 5.035, "c": 7.132, "beta": 106.22}, "sites": [["La", "2a", 0, 0, 0], ["La", "4i", 0.201, 0, 0.6363], ["La", "4i", 0.3702, 0, 0.1616], ["La", "4i", 0.4161, 0, 0.7032], ["Sn", "2c", 0, 0, 0.5], ["Sn", "4i", 0.1855, 0, 0.1517]], "relaxed_in": "r²SCAN", "starting_structure": "a calculated one from the Alexandria database"}, "ground_state": {"method": "r²SCAN", "program": "dft", "energy_above_hull_meV_per_atom": 35, "magnetic_order": "none"}, "notes_on_the_results": {"notes": ["By Löwdin's projections, Sn1's valence shell holds 1.41 s and 3.09 p electrons, of which the p orbital along the axis of Vzz holds 0.99 electrons, and the two across it 1.05 each on average; Sn2's valence shell holds 1.35 s and 3.00 p electrons, of which the p orbital along the axis of Vzz holds 1.01 electrons, and the two across it 0.99 each on average. These counts move charge from anions to cations, so they compare only between sites with like neighbours, and to about 0.03 electron. In our tests an imbalance of under 0.2 electron followed the gradient poorly. In a few test crystals an s electron was worth about +3.6 mm/s of shift, and a p electron −0.4."]}, "run_times": {"this_property": ["r²SCAN single point with electric field gradients, 2 runs (10 atoms): 27 s (648 k-points) and 55 s (1,440 k-points) on 16 vCPUs (AMD EPYC).", "r²SCAN single point (10 atoms, 288 k-points): 20 s on 16 vCPUs (AMD EPYC).", "Together these used 27 vCPU-minutes."]}}